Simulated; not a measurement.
{"formula": "LaAg8Te6", "space_group": "R-3", "property": "electric field gradients and quadrupole couplings", "method": {"name": "r²SCAN+rVV10", "program": "dft", "known_error": "In our tests on 74 crystals, 83 quadrupole couplings of various elements lay typically 10% from the measured ones, and within 25% four times in five, though small ones can be far off."}, "notes": ["The gradients are for atoms at rest. Vzz is the tensor's principal value of largest size. A coupling is the size of eQVzz/h, for the isotope's tabulated quadrupole moment Q (Stone, IAEA, INDC(NDS)-0833, 2021). A site's number counts its element's sites in the structure's order.", "Spin–orbit coupling is left out, which can move the gradients at and beside Te. In our tests it moved some heavy elements' by next to nothing, and Bi's in Bi₂Se₃ by over half."], "caution": "Some of these results are doubtful; see the notes after them.", "values": {"sites": {"Ag1": {"Vzz_1e21_V_per_m2": 10.1, "asymmetry": 0.0}, "Ag2": {"Vzz_1e21_V_per_m2": 7.84, "asymmetry": 0.48}, "La": {"Vzz_1e21_V_per_m2": 0.43, "asymmetry": 0.0, "Vzz_axis": "along c", "isotope": "139La", "quadrupole_coupling_size_MHz": 2.12, "highest_NQR_line_MHz": 0.455}, "Te": {"Vzz_1e21_V_per_m2": -18.6, "asymmetry": 0.7}}}, "structure": {"cell": {"a": 7.714, "c": 22.88}, "sites": [["Ag", "6c", 0, 0, 0.4351], ["Ag", "18f", 0.0286, 0.256, 0.138], ["La", "3a", 0, 0, 0], ["Te", "18f", 0.0029, 0.2988, 0.2602]], "relaxed_in": "r²SCAN+rVV10", "starting_structure": "a calculated one from the Alexandria database"}, "ground_state": {"method": "r²SCAN+rVV10", "program": "dft", "energy_above_hull_meV_per_atom": 44, "magnetic_order": "none"}, "notes_on_the_results": {"notes": ["At Ag1, Ag2 and Te, a coarser mesh of k-points may change the gradient by up to a quarter, or by 0.04 × 10²¹ V/m² where it is small.", "The remaining notes are on the crystal's structure and ground state.", "The ground state's Fermi level lies about 0.5 eV below a gap of about 1.1 eV, with 1 hole between them for every 15 atoms."]}, "run_times": {"this_property": ["r²SCAN+rVV10 single point with electric field gradients, 2 runs (15 atoms): 16 s (245 k-points) and 33 s (648 k-points) on 16 vCPUs (AMD EPYC)."]}}